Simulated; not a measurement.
{"formula": "RbCeAuTe3", "space_group": "Cmcm", "property": "spin–orbit splittings at the band edges", "method": {"name": "r²SCAN with spin–orbit coupling", "program": "dft", "known_error": "In our tests on 11 semiconductors with no atom heavier than tellurium, r²SCAN's split-off energies were typically 5% under the measured ones (in Carrier and Wei, arXiv:cond-mat/0403409), while its gaps are usually too narrow, and its spin splittings have had only one test against measurement (Sakano et al., arXiv:1205.3005)."}, "notes": ["The bands, and so the gap, were made self-consistent with spin–orbit coupling, with no atom moved.", "The crystal has an inversion, which with time reversal keeps every level twofold, so no band's spins are split.", "Coordinates of k are in the reciprocal axes of the conventional cell.", "The remaining notes are on the crystal's structure and ground state.", "r²SCAN leaves the 4f electron of trivalent Ce at the Fermi level, which can make an insulator a metal. A partly filled 4f shell has several states in r²SCAN, and a calculation can end in one that is up to 0.1 eV per atom above the lowest.", "Without spin–orbit coupling, a narrow gap in r²SCAN+rVV10 of a compound of Sb, Te, Hg or Tl can be too wide as well as too narrow.", "With spin–orbit coupling a gap in r²SCAN+rVV10 is usually too narrow, so it needn't be nearer the real one than the gap without."], "caution": "Some of these results are doubtful; see the notes after them.", "values": {"r²SCAN_gap_without_the_coupling_eV": 0.46, "r²SCAN_gap_with_the_coupling_eV": 0.34, "valence_top_at": "Γ", "conduction_bottom_at": "near k = (0.5, 0.17, 0)", "valence_spin_splitting_meV": 0, "valence_spin_splitting_coefficient_α_eV_Å": 0, "conduction_spin_splitting_meV": 0, "conduction_spin_splitting_coefficient_α_eV_Å": 0}, "structure": {"cell": {"a": 4.425, "b": 15.911, "c": 11.432}, "sites": [["Rb", "4c", 0, 0.2477, 0.25], ["Ce", "4a", 0, 0, 0], ["Au", "4c", 0, 0.5372, 0.25], ["Te", "4c", 0, 0.9294, 0.25], ["Te", "8f", 0, 0.3681, 0.5499]], "relaxed_in": "r²SCAN+rVV10", "starting_structure": "a guess, made by putting other elements into another crystal's structure, and relaxing or resizing it with learned potentials"}, "ground_state": {"method": "r²SCAN+rVV10", "program": "dft", "energy_above_hull_meV_per_atom": 11, "magnetic_order": "none"}, "notes_on_the_results": {"notes": ["Without the coupling, the valence edge at Γ has three levels within 319 meV. With it, the second pair of levels there lies 227 meV lower than the first, and the third 449 meV lower. The closest fit to one threefold level has a split-off energy of 262 meV. That doesn't count as a value, since levels so far apart may be unrelated, and fit by chance.", "Without the coupling, the conduction edge isn't a threefold level that lies clear of the other bands, so it gets no split-off energy.", "The remaining notes are on the crystal's structure and ground state.", "Its Ce comes out tetravalent, with no moment, which is doubtful in a compound without N, O, F or Cl: in our tests Ce was trivalent in all 30 such compounds that had a gap and a measured structure, though most of their formulas ask for that. So the real crystal, if it exists, may have moments on Ce, and then a narrower gap or none, whatever the method's usual error."]}, "run_times": {"this_property": ["r²SCAN single point, 2 runs (12 atoms): 12 s (24 k-points) and 28 s (120 k-points) on 4 vCPUs (Intel Xeon).", "r²SCAN single point with band energies (12 atoms, 81 k-points, bands at 83 k-points): 48 s on 16 vCPUs (Intel Xeon).", "r²SCAN single point with band energies (12 atoms, 81 k-points, bands at 24 k-points): 34 s on 4 vCPUs (Intel Xeon).", "r²SCAN+SOC single point with band energies (12 atoms, 48 k-points, with a search for the band edges over many further k-points): 27 s on 16 vCPUs (Intel Xeon).", "Together these used 25 vCPU-minutes."]}}